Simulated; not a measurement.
{"fragment": "COOH", "formula": "CHO2", "face": "Rh(100)", "about": "Part of a network of reactions for the thermal atomic layer deposition of Rh on itself. The slab was cut from the crystal at rev-vdW-DF2's lattice (a = 3.811 Å), and is 7.6 Å thick, with its lowest 60% of atoms held. In rev-vdW-DF2 its surface energy is 14% above that of the lowest face that was tried, (111). In rev-vdW-DF2's tests of this slab with Cl, CO and an adatom, a finer k-mesh than the energies' moved an energy of adsorption by up to 0.01 eV (0.6%), a wider cell (where the site was the same) by 0.007 eV (0.4%), and more held layers by 0.02 eV (1.1%), where the percentages are of those energies' mean size.", "method": "Plane-wave PAW DFT. rev-vdW-DF2 made the structures and vibrations, from starts that learned potentials proposed, and r²SCAN+rVV10, optB88-vdW and RPBE are single points on those structures. optB88-vdW is close kin to rev-vdW-DF2, so their agreement shows little, and RPBE has no dispersion, so it binds large fragments too weakly. A star marks what is adsorbed. Each fragment is alone in its cell on a clean face, where a film that grows is crowded and rough. Energies are electronic, with no zero-point energy unless they say so. The slab is Rh80, with its lowest 48 atoms held, in a cell of 1.16 nm² by 22.5 Å, with a dipole correction. Its k-mesh is 2×2 shifted for structures and 3×3 for energies, which are extrapolated from a Gaussian smearing of 0.2 eV. Each energy had a search for lower electronic states. rev-vdW-DF2's also tested for a magnet, and the other methods have spin only where it found one. Free molecules and solids were relaxed in rev-vdW-DF2 too, in cells and meshes of their own, and each method has one cutoff for them and the slab. Atoms count as bonded within 1.22 times the sum of their covalent radii plus 0.1 Å, and hollows of different stacking aren't told apart. Wavenumbers are with the slab held still, so by the reduced mass the stretch of a bond to one of its atoms is too low, by up to about half where that atom is much the lighter.", "search": "The learned potential PET-MAD relaxed 112 starts, which were made by docking it at random sites. It then tried 64 changes to the lowest. Another learned potential relaxed 144 more starts. DFT relaxed 4 of the proposed structures.", "known_errors": ["Against 9 binding energies of H, O and small molecules on Ru, Rh and Ir, derived from measurements, the mean absolute error was 0.33 eV (29% of the mean size) in rev-vdW-DF2, 0.49 (43%) in r²SCAN+rVV10, 0.33 (29%) in optB88-vdW and 0.29 (25%) in RPBE. In rev-vdW-DF2, all of them were too strong. RPBE's error is mostly that of NH₃ and two alkanes, which it binds too weakly or not at all. In rev-vdW-DF2, 7 differences between them of over 0.2 eV (0.61 on average) were 25% off, and 100% had the right sign. So rev-vdW-DF2 missed our pass mark (0.2 eV and 25%, with differences under 50% off and 85% right in sign). Trends between faces are barely tested. No measured case had a halogen, a precursor or a large ligand, or was on Mo or a compound.", "A random 75 early fragments were searched again, about three times as hard and from another seed. In rev-vdW-DF2 that found a state over 0.1 eV lower (3% of a mean formation energy) in 6 of them, by at most 0.8 eV. The larger ones among them had had about 50 to 65 starts on PET-MAD, where later ones have 112."], "first_starts_that_became_something_else_on_PET-MAD": {"CO* + OH*": 8, "CO2* + H*": 2}, "formation_energy_eV": {"reaction": "2 H2O(g) + CH4(g) → COOH* + 3.5 H2(g)", "rev-vdW-DF2": 0.93, "r²SCAN+rVV10": 0.92, "optB88-vdW": 0.89, "RPBE": 1.94, "range": "1.05 eV, 90% of their mean size (0.04 eV without RPBE)", "signs": "agree"}, "in_rev-vdW-DF2": {"bonded": "O to 2 Rh; C to 2 Rh", "bonds_to_the_slab_Å": {"O1–Rh(s)": [2.16, 2.16], "C2–Rh(s)": [2.09, 2.09]}, "own_bonds_Å": {"O1–C2": 1.33, "C2–O3": 1.35, "O3–H4": 0.98}, "bader_charge_e": -0.46, "bader_charges_e": {"O1": -1.0, "C2": 1.01, "O3": -1.05, "H4": 0.57}, "work_function_eV": {"clean": 5.37, "with_it": 5.4}, "d_band_centre_of_the_bonded_atoms_when_clean_eV": -1.69, "largest_move_of_a_slab_atom_Å": 0.08, "wavenumbers_cm-1": "135 155 250 263 318 358 532 658 983 1148 1266 3565", "poses_and_their_eV_above_it_on_the_structures_mesh": [["O to 2 Rh; C to 2 Rh", 0.0], ["O to 1 Rh; C to 1 Rh", 0.13]], "structure_Å": "O1 0.00 0.00 1.58; C2 0.00 -1.33 1.49; O3 0.00 -1.90 2.72; H4 0.00 -2.87 2.58; Rh(s) -1.39 0.63 0.06; Rh(s) 1.39 0.63 0.06; Rh(s) -1.33 -2.07 0.06; Rh(s) 1.33 -2.07 0.06"}, "run_times": ["a search for a fragment's poses with the learned potential PET-MAD (84 atoms): 528 s on 16 vCPUs (AMD EPYC).", "relaxations with a learned potential, and not DFT (84 atoms): 8 s on one shared H100.", "rev-vdW-DF2 relaxation of a slab, 5 runs (80 to 84 atoms): 67 to 218 s each on 16 vCPUs (AMD EPYC, Intel Xeon).", "rev-vdW-DF2 single point on a slab, with a search for lower electronic states, 3 runs (80 to 84 atoms): 26 to 531 s each on 16 vCPUs (AMD EPYC).", "r²SCAN+rVV10 single point on a slab, with a search for lower electronic states, 2 runs (80 to 84 atoms): 227 to 309 s each on 16 vCPUs (Intel Xeon).", "optB88-vdW single point on a slab, with a search for lower electronic states, 2 runs (80 to 84 atoms): 67 to 98 s each on 16 vCPUs (AMD EPYC, Intel Xeon).", "RPBE single point on a slab, with a search for lower electronic states, 2 runs (80 to 84 atoms): 41 to 50 s each on 16 vCPUs (AMD EPYC, Intel Xeon).", "rev-vdW-DF2 force constants of an adsorbate by finite differences in the DFT code (84 atoms): 1,472 s on 16 vCPUs (Intel Xeon)."]}